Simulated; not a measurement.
{"formula": "Ni2Pd8Zn", "space_group": "C2/m", "property": "plasma frequency and Fermi velocity", "method": {"name": "r²SCAN", "program": "The DFT code and BoltzTraP2 26.3.1", "known_error": "In our tests on 28 metals, its plasma frequencies missed the measured ones by 13% in the median and were mostly too high, most of all in the magnets Fe and FeSn, at 1.7 and 2.6 times the measured."}, "notes": ["These are the figures of the magnetic order that is given, and can change much with that order.", "The remaining notes are on the crystal's structure and ground state.", "r²SCAN can give a metal moments that are too large, or that the real one lacks, and can choose the wrong order."], "caution": "Some of these results are doubtful; see the notes after them.", "structure": {"cell": {"a": 13.724, "b": 3.897, "c": 6.072, "beta": 106.28}, "sites": [["Ni", "4i", 0.2735, 0, 0.3604], ["Pd", "4i", 0.0973, 0, 0.4608], ["Pd", "4i", 0.1806, 0, 0.921], ["Pd", "4i", 0.3559, 0, 0.7995], ["Pd", "4i", 0.4551, 0, 0.2674], ["Zn", "2a", 0, 0, 0]], "relaxed_in": "r²SCAN", "starting_structure": "a calculated one from the Alexandria database"}, "values": {"plasma_frequency_eV": null, "rms_fermi_velocity_1e5_m_per_s": null, "resistivity_times_mean_free_path_1e-16_ohm_m2": null, "spin_polarisation_of_current_percent": null}, "ground_state": {"method": "r²SCAN", "program": "dft", "energy_above_hull_meV_per_atom": 26, "magnetic_order": "ferromagnetic"}, "notes_on_the_results": {"notes": ["The sums over the Fermi surface are at 300 K, without spin–orbit coupling. The plasma frequency is Drude's, unscreened. All electrons are taken to have one mean free path λ, which isn't calculated. Correlations that make electrons heavier are left out. The figures below failed a check, so they are only a guide, and aren't given as values.", "The plasma frequency is 4.51 eV at 32° from [101], 3.94 along b and 3.80 at 11° from [10−1], with a root mean square of 4.10. The root-mean-square velocity is 3.45 × 10⁵ m/s.", "The resistivity times λ is 13.3 × 10⁻¹⁶ Ω m² along b, 13.5 at 26° from [101] and 16.1 at 18° from [10−1], with a harmonic mean of 14.2.", "The mean plasma frequency is 3.56 eV for the majority spin and 2.03 eV for the minority spin, which add in squares. In these sums the two spins have 0.13 and 0.64 states per eV and atom, with root-mean-square velocities of 7.34 and 1.87 × 10⁵ m/s. With one relaxation time, the current's spin polarisation is 51%, in favour of the majority spin.", "These figures fail our check of the slopes at some points, where the interpolated ones are about 7% too shallow."]}, "run_times": {"this_property": ["r²SCAN single point with band energies, 40 runs (11 atoms, 640 k-points, spin-polarised): from 35 s (bands at 385 k-points) to 74 s (bands at 371 k-points) on 16 vCPUs (AMD EPYC), summing to 35 min.", "BoltzTraP2, band interpolation and Boltzmann transport, 4 runs (11 atoms, 16 bands): from 20 s (128 irreducible k-points) to 81 s (2,974 irreducible k-points) on 4 vCPUs (AMD EPYC), summing to 2.6 min.", "BoltzTraP2, band interpolation and Boltzmann transport (11 atoms, 17 bands, 8,854 irreducible k-points): 4.8 min on 32 vCPUs (AMD EPYC).", "Together these used 12 vCPU-hours."]}}